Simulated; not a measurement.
{"material": "amorphous C₆₇H₃₃ at 2.518 g/cm³", "family": "covalent amorphous films", "design": {"base": "C", "second": "H", "second_percent": 33, "third": null, "third_percent": 0, "fourth": null, "fourth_percent": 0, "packing": 93}, "nominal_atomic_percent": {"C": 67.0, "H": 33.0}, "method": "Learned potentials (NEPs) cooled 6 melts of about 129 atoms (starting temperature 4000 K) at 8.8 to 35 K/ps, at the design's density. Of several coolings of each, the amorphous one of lowest energy was annealed by the learned potential PET-MAD. The amorphous ones were 6 from NEP89. r²SCAN+rVV10 then relaxed each glass's atoms at 0 K. Springs hindered gas molecules from forming while it was hot, and where there is Si they also hinder any O from bonding to C or H. The density is an input. So fast a quench leaves far more dangling bonds than a real film has, and the composition may really crystallise or unmix. VASP then calculated the cells in r²SCAN+rVV10 at one k-point, without spin. A cell counts as relaxed if no force is over 0.15 eV/Å. A learned potential proposes how the ions follow a strain or a field, and directions in which it slides are pinned. That can leave one cell's modulus a fifth too high. The moduli are Voigt's averages, an upper bound. Neighbours are counted within 0.4 Å of the sum of their covalent radii but not across four-membered rings, and their means are over the atoms other than hydrogen. The mean bond length averages each kind of bond's median, and leaves out bonds to hydrogen. The formation energy is from the elements' crystals and molecules, whose runs had their own cutoff and k-meshes, with no correction. The electrons' responses are plain r²SCAN's. The spectrum is of independent electrons on a finer mesh, with the empty bands raised by HSE06's shift. The index is at 633 nm, from ε∞ in a finite field, with that spectrum's dispersion. A defect's absorption can pull a cell's index below √ε∞.", "check_against_measurements": {"summary": "Against measurements on deposited films, at their measured densities, this method's mean error, and its root-mean-square error in a change, were: Young's modulus 15% high and 31% (9 cases, and 4 with no value); index 31% high and 76% (10 cases, and 7 with no value); dielectric constant κ 4% low and 23% (13 cases, and 1 with no value). Over amorphous materials of all sorts, they were 1% high and 2% for 50 bond lengths, and 1% high and 13% for 53 coordination numbers. The index did no better than predicting no change. No formation energy or thermal conductivity was compared.", "properties": {"Young's modulus": {"bar": "missed, with an error in a change of 31%, against a bar of 22% and 143% for predicting no change", "least_change_taken_as_resolved": "37%"}, "dielectric constant κ": {"bar": "missed, with an error in a change of 23%, against a bar of 15% and 40% for predicting no change", "least_change_taken_as_resolved": "27%"}, "mean bond length": {"bar": "missed, with an error in a change of 2.7% among films, against a bar of 2% and 22% for predicting no change", "least_change_taken_as_resolved": "4%"}, "mean coordination number": {"bar": "missed, with an error in a change of 13% (15% among films), against a bar of 10% and 69% for predicting no change", "least_change_taken_as_resolved": "17%"}}, "failed": {"refractive index": "an error in a change of 76%, against a bar of 3.5% and 18% for predicting no change"}}, "density_g_per_cm3": {"mean": 2.518, "standard_error": 0.0, "cells": 6}, "youngs_modulus_gpa": {"mean": 403.302, "standard_error": 7.75, "cells": 6}, "mean_coordination": {"mean": 3.631, "standard_error": 0.015, "cells": 6}, "mean_bond_length_angstrom": {"mean": 1.502, "standard_error": 0.004, "cells": 6}, "formation_energy_ev_per_atom": {"mean": 0.29, "standard_error": 0.015, "cells": 6}, "pressure_gpa": {"mean": 19.554, "standard_error": 1.342, "cells": 6}, "reuss_lower_bound_on_youngs_modulus_gpa": 376.323, "neighbours": {"C": {"C": {"number": 3.138, "median_distance_angstrom": 1.502}, "H": {"number": 0.492, "median_distance_angstrom": 1.082}}, "H": {"C": {"number": 1.0, "median_distance_angstrom": 1.082}}}, "notes_on_the_results": {"remarks": ["Cell 1 gave no response to a field. Its gap in r²SCAN is under 0.25 eV, which is too narrow for a finite field.", "Cell 2 gave no response to a field. Its gap in r²SCAN is under 0.25 eV, which is too narrow for a finite field.", "Cell 4 gave no response to a field. Its ε∞ was very uneven or far too large, as a level in the gap can make it, and is left out.", "HSE06's highest filled and lowest empty levels at Γ, which may be a defect's, lie 0.37, 0.42, 1.78, 0.99 eV apart in the cells. It puts the six levels on each side of the gap 0.74 eV further apart, on average, than r²SCAN does."]}, "run_times": ["melt and quenches on learned NEPs in LAMMPS, and an anneal on PET-MAD-S 1.6, 6 runs (128 to 132 atoms): 4,804 to 6,968 s each on 4 vCPUs (AMD EPYC, Intel Xeon).", "r²SCAN+rVV10 relaxation in VASP, 6 runs (128 to 132 atoms): 251 to 994 s each on 16 vCPUs (AMD EPYC, Intel Xeon).", "r²SCAN response to a field in VASP, with no result, 2 runs: 54 to 97 s each on 16 vCPUs (Intel Xeon).", "r²SCAN+rVV10 elastic constants in VASP, 6 runs (128 to 132 atoms): 645 to 1,467 s each on 16 vCPUs (AMD EPYC, Intel Xeon).", "HSE06 levels in VASP, 4 runs (128 to 132 atoms): 71 to 239 s each on 16 vCPUs (AMD EPYC, Intel Xeon).", "r²SCAN optical spectrum in VASP, 4 runs (128 to 132 atoms): 255 to 377 s each on 16 vCPUs (AMD EPYC, Intel Xeon).", "r²SCAN response to a field in VASP, 2 runs (128 atoms): 444 to 1,295 s each on 16 vCPUs (AMD EPYC, Intel Xeon).", "r²SCAN+rVV10 force constants in VASP, 2 runs (128 atoms): 483 to 903 s each on 16 vCPUs (AMD EPYC)."]}